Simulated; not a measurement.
{"material": "amorphous Sn₆₅Ga₂₇Zn₈ oxide", "family": "amorphous oxide semiconductors", "design": {"base": "Sn", "second": "Zn", "second_percent": 8, "third": "Ga", "third_percent": 27, "fourth": null, "fourth_percent": 0}, "nominal_atomic_percent": {"Ga": 9.69, "O": 64.09, "Sn": 23.34, "Zn": 2.87}, "method": "One cell of this glass, which learned potentials quenched from the melt and DFT then relaxed. One cell's values scatter about the glass's. Springs kept the hot anions from pairing. So fast a quench leaves more disorder than a real glass has, and the composition may really crystallise or unmix. VASP then calculated the cells in r²SCAN+rVV10 at one k-point, without spin. A cell counts as relaxed if no force is over 0.15 eV/Å. A learned potential proposes how the ions follow a strain or a field, and directions in which it slides are pinned. That can leave one cell's modulus a fifth too high. The moduli are Voigt's averages, an upper bound. Neighbours are counted within 1.32 times the cation's usual distance to its three nearest anions, and their means are over the cations. The mean bond length averages each kind of bond's median. The formation energy is from the elements' crystals and molecules, whose runs had their own cutoff and k-meshes, with no correction. The electrons' responses are plain r²SCAN's. The spectrum is of independent electrons on a finer mesh, with the empty bands raised by HSE06's shift. Tauc's line is fitted where α is 30,000 to 200,000 per cm, and no gap is given where it ends well below the cells' lowest transitions. The index is at 633 nm, from ε∞ in a finite field, with that spectrum's dispersion.", "check_against_measurements": {"summary": "Against measurements on dense films and bulk glasses of oxides and oxynitrides, this method's mean error, and its root-mean-square error in a change, were: density 1% low and 5% (45 cases); Young's modulus 18% low and 21% (29 cases); index 1% high and 3% (34 cases); dielectric constant κ 3% low and 37% (76 cases); Tauc gap 13% low and 23% (31 cases, and 1 with no value). Over amorphous materials of all sorts, they were 1% high and 2% for 50 bond lengths, and 1% high and 13% for 53 coordination numbers. No formation energy or thermal conductivity was compared.", "properties": {"density": {"bar": "met", "least_change_taken_as_resolved": "12%"}, "Young's modulus": {"bar": "missed, with an error in a change of 21% (23% among films), against a bar of 11% and 64% for predicting no change", "least_change_taken_as_resolved": "26%"}, "refractive index": {"bar": "missed, with an error in a change of 4.1% among films, against a bar of 3.5% and 19% for predicting no change", "least_change_taken_as_resolved": "7%"}, "dielectric constant κ": {"bar": "missed, with an error in a change of 37% (45% among films), against a bar of 15% and 90% for predicting no change", "least_change_taken_as_resolved": "57%"}, "mean bond length": {"bar": "missed, with an error in a change of 2.7% among films, against a bar of 2% and 22% for predicting no change", "least_change_taken_as_resolved": "4%"}, "mean coordination number": {"bar": "missed, with an error in a change of 13% (15% among films), against a bar of 10% and 69% for predicting no change", "least_change_taken_as_resolved": "17%"}}}, "atoms_in_the_cell": {"Ga": 10, "O": 66, "Sn": 24, "Zn": 3}, "density_g_per_cm3": 6.275, "youngs_modulus_gpa": 127.976, "mean_coordination": 5.432, "mean_bond_length_angstrom": 2.031, "formation_energy_ev_per_atom": -1.796, "bulk_modulus_gpa": 116.122, "shear_modulus_gpa": 48.611, "failures": [], "structure_from_the_learned_potential": {"cubic_cell_side_angstrom": 10.833, "positions_angstrom": {"Ga": [[8.597, 9.279, 3.935], [8.162, 6.994, 8.191], [2.021, 5.762, 5.316], [5.638, 4.946, 9.717], [0.179, 4.833, 1.742], [0.25, 7.744, 3.193], [0.542, 10.368, 10.697], [7.457, 3.292, 4.204], [4.005, 7.884, 10.506], [0.197, 6.644, 7.421]], "O": [[7.535, 2.008, 7.03], [8.623, 2.645, 10.096], [4.322, 0.276, 4.202], [2.149, 10.192, 0.953], [5.16, 10.625, 7.037], [7.179, 4.376, 2.757], [4.092, 8.505, 3.169], [7.929, 7.371, 10.032], [10.062, 0.231, 9.409], [3.348, 4.724, 2.583], [6.197, 4.188, 5.335], [4.507, 9.603, 9.81], [6.087, 3.679, 8.456], [6.839, 0.356, 9.356], [5.021, 6.637, 9.195], [10.81, 8.565, 10.522], [4.572, 0.045, 1.582], [2.833, 2.208, 0.849], [0.931, 2.825, 9.606], [0.421, 5.21, 6.255], [3.775, 5.391, 6.012], [4.283, 4.568, 0.083], [7.868, 9.992, 5.634], [4.592, 2.244, 6.553], [2.053, 1.769, 6.906], [6.942, 6.099, 6.934], [1.856, 1.059, 3.345], [1.547, 4.969, 0.433], [5.624, 8.016, 0.642], [1.87, 7.129, 6.71], [1.323, 9.293, 3.515], [8.701, 4.066, 5.381], [9.65, 4.59, 0.487], [5.286, 6.204, 3.215], [8.618, 5.044, 8.449], [0.736, 3.213, 2.493], [4.195, 1.847, 9.426], [9.635, 7.709, 7.454], [2.57, 7.606, 9.262], [0.287, 5.834, 9.112], [9.785, 10.757, 4.125], [10.114, 8.191, 4.825], [10.399, 2.021, 4.903], [6.953, 9.865, 2.999], [1.62, 6.59, 3.757], [4.91, 2.665, 2.815], [1.795, 0.182, 9.416], [10.792, 6.766, 1.482], [10.393, 0.052, 6.741], [6.709, 7.821, 4.691], [1.978, 3.795, 4.795], [10.249, 0.573, 1.08], [7.205, 1.505, 4.36], [3.035, 4.615, 8.432], [7.722, 7.167, 2.099], [7.986, 9.7, 0.339], [2.786, 7.412, 0.957], [6.679, 4.684, 0.413], [2.289, 9.907, 6.045], [10.128, 2.797, 7.629], [10.172, 5.25, 3.447], [9.035, 2.702, 2.742], [7.13, 1.56, 1.2], [4.714, 7.703, 6.41], [7.016, 8.597, 8.055], [9.667, 8.819, 2.432]], "Sn": [[0.542, 1.284, 8.165], [1.214, 6.897, 10.614], [2.675, 3.613, 10.213], [0.478, 9.742, 5.341], [5.611, 6.126, 5.339], [5.987, 8.115, 2.635], [8.504, 0.709, 10.576], [7.502, 4.125, 7.045], [3.522, 0.598, 6.07], [5.756, 1.6, 8.119], [8.113, 3.407, 1.083], [3.51, 6.597, 7.779], [3.479, 0.426, 10.647], [5.234, 4.52, 1.936], [6.215, 9.076, 6.325], [10.69, 3.931, 4.907], [8.798, 0.974, 5.788], [9.088, 7.979, 0.722], [5.974, 0.858, 2.818], [6.518, 9.126, 9.911], [2.71, 2.872, 2.878], [3.002, 10.171, 2.831], [10.102, 3.992, 9.314], [10.593, 1.398, 2.868]], "Zn": [[8.451, 5.863, 3.169], [3.201, 6.74, 2.705], [3.091, 3.489, 6.797]]}}, "structure_relaxed_by_dft": {"cubic_cell_side_angstrom": 10.829, "positions_angstrom": {"Ga": [[8.596, 9.272, 3.931], [8.153, 6.993, 8.186], [2.019, 5.766, 5.306], [5.645, 4.962, 9.705], [0.183, 4.817, 1.748], [0.252, 7.749, 3.175], [0.535, 10.362, 10.69], [7.459, 3.28, 4.196], [3.992, 7.89, 10.502], [0.194, 6.657, 7.423]], "O": [[7.535, 2.003, 7.03], [8.622, 2.645, 10.086], [4.323, 0.276, 4.199], [2.142, 10.194, 0.961], [5.151, 10.62, 7.037], [7.176, 4.376, 2.754], [4.099, 8.501, 3.168], [7.916, 7.343, 10.034], [10.05, 0.232, 9.394], [3.347, 4.716, 2.585], [6.187, 4.185, 5.325], [4.496, 9.612, 9.807], [6.081, 3.676, 8.449], [6.834, 0.357, 9.346], [5.02, 6.657, 9.185], [10.8, 8.559, 10.518], [4.577, 0.042, 1.574], [2.848, 2.216, 0.85], [0.929, 2.827, 9.607], [0.438, 5.204, 6.283], [3.772, 5.394, 6.007], [4.284, 4.589, 0.085], [7.865, 9.981, 5.64], [4.595, 2.248, 6.54], [2.056, 1.771, 6.904], [6.916, 6.094, 6.941], [1.862, 1.05, 3.358], [1.553, 4.971, 0.433], [5.618, 8.018, 0.644], [1.862, 7.159, 6.693], [1.335, 9.284, 3.534], [8.69, 4.087, 5.379], [9.645, 4.589, 0.488], [5.287, 6.196, 3.209], [8.619, 5.04, 8.43], [0.745, 3.183, 2.463], [4.199, 1.858, 9.423], [9.627, 7.733, 7.452], [2.554, 7.599, 9.252], [0.275, 5.835, 9.116], [9.797, 10.745, 4.131], [10.107, 8.163, 4.819], [10.381, 2.022, 4.905], [6.95, 9.858, 2.995], [1.619, 6.581, 3.742], [4.913, 2.66, 2.81], [1.802, 0.183, 9.408], [10.777, 6.755, 1.485], [10.4, 0.046, 6.744], [6.714, 7.806, 4.687], [1.974, 3.786, 4.79], [10.239, 0.585, 1.076], [7.208, 1.489, 4.359], [3.037, 4.627, 8.425], [7.728, 7.154, 2.105], [7.982, 9.69, 0.326], [2.767, 7.426, 0.964], [6.685, 4.68, 0.405], [2.303, 9.893, 6.061], [10.133, 2.802, 7.609], [10.181, 5.224, 3.459], [9.028, 2.694, 2.737], [7.126, 1.561, 1.196], [4.705, 7.708, 6.401], [6.998, 8.593, 8.053], [9.662, 8.833, 2.416]], "Sn": [[0.547, 1.284, 8.163], [1.204, 6.894, 10.614], [2.68, 3.621, 10.206], [0.485, 9.698, 5.366], [5.608, 6.122, 5.332], [5.993, 8.103, 2.632], [8.495, 0.709, 10.567], [7.49, 4.122, 7.036], [3.521, 0.602, 6.06], [5.753, 1.6, 8.109], [8.111, 3.406, 1.08], [3.504, 6.612, 7.768], [3.475, 0.437, 10.647], [5.233, 4.514, 1.933], [6.209, 9.074, 6.317], [10.681, 3.927, 4.947], [8.8, 0.96, 5.796], [9.076, 7.965, 0.72], [5.975, 0.852, 2.816], [6.506, 9.121, 9.905], [2.71, 2.865, 2.887], [3.006, 10.161, 2.831], [10.096, 3.989, 9.307], [10.588, 1.391, 2.874]], "Zn": [[8.457, 5.856, 3.196], [3.203, 6.736, 2.7], [3.095, 3.496, 6.788]]}}, "run_times": ["melt and quench on the learned potential PET-MAD-S 1.6, 3 runs (100 to 103 atoms): 2,400 to 3,637 s each on 16 vCPUs (AMD EPYC, Intel Xeon).", "r²SCAN+rVV10 relaxation in VASP, 6 runs (100 to 103 atoms): 742 to 2,298 s each on 16 vCPUs (AMD EPYC, Intel Xeon).", "r²SCAN response to a field in VASP, 4 runs (100 to 103 atoms): 1,588 to 5,052 s each on 16 vCPUs (AMD EPYC, Intel Xeon).", "r²SCAN+rVV10 force constants in VASP, 4 runs (100 to 103 atoms): 2,068 to 2,397 s each on 16 vCPUs (AMD EPYC).", "r²SCAN+rVV10 elastic constants in VASP, 6 runs (100 to 103 atoms): 2,779 to 7,395 s each on 16 vCPUs (AMD EPYC, Intel Xeon).", "HSE06 levels in VASP, 4 runs (100 to 103 atoms): 241 to 484 s each on 16 vCPUs (AMD EPYC).", "r²SCAN optical spectrum in VASP, 4 runs (100 to 103 atoms): 2,104 to 3,694 s each on 16 vCPUs (AMD EPYC, Intel Xeon).", "melt and quench on the learned potential PET-MAD-S 1.6 (with VASP's single points, to correct its pressure), 3 runs (103 atoms): 4,452 to 6,636 s each on 16 vCPUs (AMD EPYC)."]}